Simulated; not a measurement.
{"formula": "Ca6Rh2Pt", "space_group": "Immm", "property": "optical response and colour of a metal", "method": {"name": "r²SCAN", "program": "dft", "known_error": "In our tests on 21 metals, its reflectance near 633 nm missed the measured one by 4 percentage points in the median, but by 19 to 28 in copper, TiN and AuAl₂, and in an earlier test by 38 in VN."}, "notes": ["The spectrum is that of independent particles, without local fields or spin–orbit coupling. The free electrons' damping isn't calculated, but taken as 0.1 eV. The transitions between bands are smeared by 0.1 eV, and their lifetimes, which would smooth peaks and dips, are left out.", "A reflectance is a flat surface's at normal incidence, and the colour is that of its mirror reflection in daylight. They and ε are means over polarisations. The film is free-standing and has that mean ε, and the sunlight is AM1.5G. The sphere is far smaller than the wavelength, and a value for a range is a mean over photon energy.", "The lowest plasmon is taken as the first energy at which ε₁ rises through zero with an ε₂ under 2, or under 5 if that zero is sharp. The strongest peak of energy loss can lie far higher. Over 8 eV ε₁ often grazes zero, so the plasmon can be many eV wide, and another zero could have counted. Its energy hasn't been tested against measurement."], "structure": {"cell": {"a": 9.498, "b": 9.514, "c": 10.441}, "sites": [["Ca", "8l", 0, 0.3125, 0.2495], ["Ca", "8m", 0.1785, 0, 0.1586], ["Ca", "8n", 0.2773, 0.3259, 0], ["Rh", "4g", 0, 0.1898, 0], ["Rh", "4i", 0, 0, 0.3755], ["Pt", "2b", 0, 0.5, 0.5], ["Pt", "2d", 0.5, 0, 0.5]], "relaxed_in": "r²SCAN", "starting_structure": "a calculated one from the Alexandria database"}, "values": {"unscreened_plasma_energy_of_free_electrons_eV": 2.37, "polarisation_of_plasmon_and_onset": "none, as they are those of the mean ε", "lowest_plasmon_eV": 9.34, "interband_onset_eV": null, "reflectance_percent": {"450 nm": 49, "550 nm": 49, "633 nm": 50, "650 nm": 51}, "permittivity_at_633_nm": {"ε1": -2.1, "ε2": 13}, "interband_ε2": {"0.5 eV": 50, "0.75 eV": 41, "1 eV": 34, "1.25 eV": 22, "1.5 eV": 18, "2 eV": 13, "3 eV": 8.2, "5 eV": 3.9}, "plasmonic_quality_−ε1/ε2_at_633_nm": 0.16, "colour_CIELAB": {"L*": 76, "a*": 0, "b*": 1, "C*": 1}, "sunlight_absorbed_by_an_opaque_piece_percent": 45, "daylight_through_a_10_nm_film_percent": 35, "width_of_hyperbolic_range_eV": 0.0, "absorption_of_a_small_sphere_in_water_um2_per_um3": {"400 to 700 nm": 25, "700 to 1350 nm": 7.3}, "mean_interband_ε2_from_800_to_2500_nm": 32}, "ground_state": {"method": "r²SCAN", "program": "dft", "energy_above_hull_meV_per_atom": 71, "magnetic_order": "none"}, "notes_on_the_results": {"notes": ["With the transitions between bands, the lowest plasmon lies at 9.34 eV, where the mean ε₁ rises through zero and ε₂, with the free electrons' part, is 0.81.", "The mean ε₂ of the transitions between bands is already over 1 at 0.3 eV, the lowest energy that is looked at, so no onset is given. A clear window, in which it stays under 1 just above the plasmon, is looked for only where the plasmon lies under 5 eV.", "At 633 nm, depending on the polarisation, it reflects 48% along a, 51% along b and 53% along c, a contrast of 5 points.", "The absorption of a small sphere of it in water has no strong, clear peak between 0.5 and 5 eV, but rises to 97 μm² per μm³ by 5 eV. The sphere's plasmon needs ε₁ near −3.5 and a small ε₂.", "From 0.51 eV to 1.01 eV, ε₁ is negative for one polarisation and positive for another, and that is the widest of several such stretches. But to count as hyperbolic it has to be larger in size than ε₂ in both, and no such range is 0.05 eV wide. Within that stretch it comes nearest at 0.72 eV, where ε is 5.7 + 41i along a, −14 + 52i along b and 7.3 + 36i along c."]}, "run_times": {"this_property": ["r²SCAN single point with independent-particle optics (18 atoms, 5×5×5 k-mesh, 334 bands, k·p interpolation between the k-points): 3.4 min on 16 vCPUs (Intel Xeon)."]}}